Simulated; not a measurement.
{"formula": "K2B4O7", "space_group": "P-1", "property": "a structure, formation energy and energy above competing phases from up to four learned potentials", "method": {"name": "a look by learned potentials, starting from the crystal as relaxed in r²SCAN", "program": "UPET 0.3.1; MACE 0.3.16; ASE 3.30", "run_in": "the learned potential PET-MAD", "as_run": ["Learned potentials relaxed the crystal again, with its symmetry kept, so the structure and all values here come from their relaxations and not from DFT's. They give no moments and no gap. This is PET-MAD's structure."], "in_general": "Up to four learned potentials, and not DFT, relax the crystal, its elements and its likeliest competing phases: PET-MAD 1.6 and PET-OMATPES, which learned r²SCAN, and PET-OMat and MACE-MPA-0, which learned PBE. The first that suits it gives the values. None has dispersion or tells magnetic orders apart. For nine in ten dense, nonmagnetic crystals, volume was within 1% of r²SCAN's, and energy above competing phases within 25 meV per atom. ASE relaxes each structure, and our own scripts compare their energies. A gas is taken as a solid, with a fixed correction to r²SCAN's gas in the potentials that learned that functional."}, "notes": ["potential | learned from | space group | volume (Å³ per atom) | formation energy (eV per atom) | height above the lowest mixture (meV per atom)", "Fixed settings of the potentials' relaxations of a crystal and its competing phases, unless a run says otherwise: BFGS moves the atoms and the cell together, in steps of up to 0.15 Å, until the forces are under 0.003 eV/Å or ten energies in a row lie within 0.04 meV per atom. It stops after 300 steps, or fewer in a cell of over 20 atoms, and has then settled only if its energy moved by under 2 meV per atom in the last fifth of those steps."], "structure": {"cell": {"a": 6.5, "b": 9.599, "c": 10.398, "alpha": 89.38, "beta": 77.34, "gamma": 78.8}, "sites": [["K", "2i", 0.1293, 0.1254, 0.0414], ["K", "2i", 0.1628, 0.5226, 0.1275], ["K", "2i", 0.2474, 1.0035, 0.4053], ["K", "2i", 0.2897, 0.6268, 0.5027], ["B", "2i", 0.0492, 0.1536, 0.7313], ["B", "2i", 0.1684, 0.3006, 0.5461], ["B", "2i", 0.3094, 0.9104, 0.7295], ["B", "2i", 0.3141, 0.3128, 0.7484], ["B", "2i", 0.3672, 0.8084, 0.1577], ["B", "2i", 0.3756, 0.5556, 0.8126], ["B", "2i", 0.3841, 0.2986, 0.3148], ["B", "2i", 0.4437, 0.7775, 0.9059], ["O", "2i", 0.0124, 0.2292, 0.6093], ["O", "2i", 0.1523, 0.8693, 0.1822], ["O", "2i", 0.1555, 0.231, 0.8044], ["O", "2i", 0.1755, 0.0111, 0.677], ["O", "2i", 0.1807, 0.321, 0.4135], ["O", "2i", 0.2689, 0.4454, 0.8312], ["O", "2i", 0.3006, 0.9021, 0.8619], ["O", "2i", 0.3006, 0.3515, 0.6104], ["O", "2i", 0.3286, 0.6552, 0.9138], ["O", "2i", 0.3516, 0.2554, 0.19], ["O", "2i", 0.4557, 0.8148, 0.6395], ["O", "2i", 0.4601, 0.763, 0.2611], ["O", "2i", 0.4729, 0.4326, 0.3006], ["O", "2i", 0.4886, 0.8026, 0.0326]], "relaxed_in": "r²SCAN", "starting_structure": "a measured one from the Crystallography Open Database"}, "values": {"volume_in_a_learned_potential_at_its_own_relaxed_structure_in_Å³_per_atom": 11.91, "formation_energy_in_a_learned_potential_at_its_own_relaxed_structures_in_eV_per_atom": -2.582, "energy_above_competing_phases_in_a_learned_potential_at_its_own_relaxed_structures_in_meV_per_atom": -18}, "notes_on_the_results": {"notes": ["Learned potentials relaxed the crystal again, with its symmetry kept, so the structure and all values here come from their relaxations and not from DFT's. They give no moments and no gap. This is PET-MAD's structure.", "Relaxed K₂B₄O₇: space group P-1, 52 atoms in the primitive cell, 11.91 Å³ per atom, 2.50 g/cm³", "{\"group\": \"P-1\", \"cell\": {\"a\": 6.495, \"b\": 9.584, \"c\": 10.399, \"alpha\": 89.37, \"beta\": 77.4, \"gamma\": 78.82}, \"sites\": [[\"K\", \"2i\", 0.1274, 0.1256, 0.0411], [\"K\", \"2i\", 0.1614, 0.5224, 0.1289], [\"K\", \"2i\", 0.2427, 1.0057, 0.4057], [\"K\", \"2i\", 0.2925, 0.6266, 0.5019], [\"B\", \"2i\", 0.0486, 0.153, 0.7305], [\"B\", \"2i\", 0.1668, 0.3014, 0.5458], [\"B\", \"2i\", 0.3105, 0.9102, 0.7291], [\"B\", \"2i\", 0.3124, 0.3126, 0.7484], [\"B\", \"2i\", 0.3681, 0.8097, 0.1583], [\"B\", \"2i\", 0.376, 0.5552, 0.8135], [\"B\", \"2i\", 0.3831, 0.2989, 0.3144], [\"B\", \"2i\", 0.4444, 0.7774, 0.9065], [\"O\", \"2i\", 0.0112, 0.2291, 0.6085], [\"O\", \"2i\", 0.1529, 0.8711, 0.1835], [\"O\", \"2i\", 0.1533, 0.231, 0.8042], [\"O\", \"2i\", 0.1767, 0.0109, 0.676], [\"O\", \"2i\", 0.1791, 0.323, 0.4133], [\"O\", \"2i\", 0.2689, 0.445, 0.8317], [\"O\", \"2i\", 0.3003, 0.9011, 0.8616], [\"O\", \"2i\", 0.2985, 0.3523, 0.6107], [\"O\", \"2i\", 0.3308, 0.6543, 0.9151], [\"O\", \"2i\", 0.3507, 0.2551, 0.1896], [\"O\", \"2i\", 0.4581, 0.8151, 0.6392], [\"O\", \"2i\", 0.4615, 0.764, 0.2616], [\"O\", \"2i\", 0.4737, 0.4322, 0.2999], [\"O\", \"2i\", 0.4887, 0.8041, 0.0331]]}", "Neighbours: K1 has 8 O (6 at 2.64 to 2.84 and 2 at 3.24 to 3.26 Å) [2 more O at 3.48 to 3.56 Å]. K2 has 8 O at 2.68 to 3.38 Å [3 more O at 3.49 to 3.58 Å]. K3 has 10 O at 2.74 to 3.40 Å and 1 K at 3.35 Å [1 more O at 3.65 Å]. K4 has 8 O at 2.65 to 2.94 Å [1 more O at 3.32 Å]. B1, B4, B7 and B8 have 4 O at 1.43 to 1.50 Å. B2, B3, B5 and B6 have 3 O at 1.36 to 1.38 Å. O1 and O13 have 2 B at 1.38 to 1.50 Å (117 to 118° apart) and 3 K at 2.65 to 3.06 Å. O2 and O11 have 2 B at 1.38 to 1.50 Å (120 to 138° apart) and 3 K (2 at 2.80 to 2.88 and 1 at 3.26 to 3.40 Å). O3, O4, O5, O7, O8 and O12 have 2 B at 1.36 to 1.50 Å (117 to 131° apart) and 2 K at 2.64 to 3.06 Å. O6 has 2 B at 1.36 and 1.49 Å (128° apart) and 2 K at 2.69 and 3.08 Å. O9 has 2 B at 1.37 and 1.50 Å (121° apart) and 3 K (1 at 2.68, 1 at 3.24 and 1 at 3.34 Å). O10 has 2 B at 1.44 and 1.46 Å (110° apart) and 3 K (1 at 2.75, 1 at 2.78 and 1 at 3.33 Å). O14 has 2 B at 1.36 and 1.44 Å (133° apart) and 1 K at 2.66 Å. The shortest K–B distance is 3.07 Å and K–K 3.25 Å.", "PET-MAD | r²SCAN | P-1 | 11.91 | −2.582 | −18", "PET-OMATPES | r²SCAN | P-1 | 11.91 | −2.571 | −20", "PET-OMat | PBE | P-1 | 12.51 | −2.396 | −11", "MACE-MPA-0 | PBE | P-1 | 12.63 | −2.360 | −11", "Each potential's energies are on its own scale. It relaxed the elements too, and the listed phases that were likeliest to compete: 5 compounds of other formulas. In PET-MAD the energy above these competing phases is −18 meV per atom, which is the height above the mixture.", "In PET-MAD, PET-OMat and MACE-MPA-0, the lowest mixture is 69% KB₃O₅ (from the Materials Project, space group P2_1/c) and 31% KBO₂ (from the Materials Project, space group R-3c), by atoms. In PET-OMATPES, it is 69% KB₃O₅ (from the Materials Project, space group C2/c) and 31% KBO₂ (from the Materials Project, space group R-3c), by atoms.", "Relaxing the crystal took 20 steps in PET-MAD, 21 steps in PET-OMATPES (from PET-MAD's result), 48 steps in PET-OMat and 45 steps in MACE-MPA-0."]}, "run_times": {"this_calculation": ["The learned potentials MACE-MPA-0, PET-MAD, PET-OMat and PET-OMATPES, relaxation in each, 11 runs: from 28 s (12 atoms) to 3.2 min (110 atoms) on 4 vCPUs, summing to 17 min."]}}